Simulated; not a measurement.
{"formula": "Na3Sr2TcO6", "space_group": "C2/m", "property": "refractive index and optical absorption", "method": {"name": "r²SCAN by independent particles, moved to HSE06's gap, without excitons, local fields, phonons or spin–orbit coupling", "program": "dft", "known_error": "We have no test on magnets, and in our tests on 54 other crystals with direct gaps over 1.2 eV, it missed the refractive index measured below the gap by 3% on average."}, "notes": ["The onsets share the error of HSE06's gap. In our one test on a magnet of a 4d or 5d metal HSE06's gap was about 2 eV wider than the measured one, and in 44 magnetic insulators of 3d metals it missed by 0.7 eV on average.", "The remaining notes are on the crystal's structure and ground state.", "r²SCAN can choose the wrong magnetic order, or give one to a crystal that really has none."], "caution": "Some of these results are doubtful; see the notes after them.", "values": {"refractive_index_at_long_wavelengths": 2.02, "electronic_permittivity": 4.07, "refractive_index_at_589_nm": 1.12, "refractive_index_at_589_nm_by_polarisation": {"at 5° from c": 0.02, "at 29° from b": 1.34, "at 33° from a": 1.99}, "birefringence_at_long_wavelengths": 0.173, "birefringence_at_589_nm": 1.974, "abbe_number": null, "onset_of_direct_absorption_at_1_per_μm_eV": 1.93, "onset_above_band_gap_eV": 0.03, "onset_of_direct_absorption_at_10_per_μm_eV": 1.93, "direct_absorption_at_589_nm_per_μm": null, "efficiency_of_an_ideal_solar_cell_0.5_μm_thick_by_direct_absorption_percent": 8.2}, "structure": {"cell": {"a": 5.924, "b": 10.395, "c": 5.774, "beta": 109.49}, "sites": [["Na", "2a", 0, 0, 0], ["Na", "4g", 0, 0.3526, 0], ["Sr", "4h", 0, 0.169, 0.5], ["Tc", "2d", 0, 0.5, 0.5], ["O", "4i", 0.2915, 0, 0.7031], ["O", "8j", 0.2089, 0.3628, 0.7185]], "relaxed_in": "r²SCAN", "starting_structure": "a calculated one from the Alexandria database"}, "ground_state": {"method": "r²SCAN", "program": "dft", "energy_above_hull_meV_per_atom": 36, "magnetic_order": "antiferromagnetic", "kind_of_order_is_decided_in_this_method": false}, "notes_on_the_results": {"notes": ["Every transition is moved up by 1.38 eV, which makes the least direct gap 1.93 eV, as in HSE06. The band gap in HSE06 is 1.90 eV, and without phonons nothing is absorbed between the two.", "The transition across r²SCAN's least direct gap is weak: its Kane energy 2|p|²/m is 0.04 eV, as a mean over polarisations. That is summed over the 2 transitions within about 0.03 eV of the lowest. No transition at that point up to 3.0 eV higher has a mean Kane energy of 1 eV. But absorption is strong just above that gap, so the transition across the least direct gap doesn't describe the edge.", "The polarisations' onsets lie close together: their spread, from where one reaches 1 per μm to where all do, is 0.07 eV.", "Up to 9 eV, the mean ε₂, smoothed by 0.1 eV, has 6 peaks, of which the lowest in energy and the most prominent are 3.4 at 2.0 eV, 2.4 at 4.5 eV, 4.7 at 5.2 eV and 3.7 at 7.0 eV.", "Light of 589 nm lies above the direct gap, so the index there is the real part of a complex one, which we haven't tested and which can change fast with the wavelength. The mean index doesn't rise from 656 nm to 486, where it is 2.81 and 1.96, so it has no Abbe number.", "The mean indices, the absorption, its onsets and the efficiency are from n and k averaged over the three principal polarisations, whose permittivities are the eigenvalues of the complex tensor. The electronic permittivity is the mean of those eigenvalues in the static limit, and so needn't be the mean index squared. At 589 nm the three polarisations have indices of 0.02, 1.34 and 1.99, and coefficients 4πk/λ of 19, 0.26 and under 0.01 per μm. Where the polarisations differ much, a real film or powder can be far from their mean, depending on its grains' size and orientation. For the first polarisation, ε₁ is negative, and a flat face would reflect 97% of the light, so the coefficient says how fast light dies away inside the crystal, and not how much of a beam is absorbed. No mean absorption is given at that wavelength, since at least one polarisation both absorbs and has a negative ε₁, with a reflectance of over 90%, so its coefficient is no fair measure of its absorption. Strong transitions at lower photon energies push at least one polarisation's ε₁ near or below zero there. Local fields and those transitions' lifetimes would move and weaken that resonance, so the values at this wavelength are only rough.", "Sunlight (AM1.5G) offers 17.0 mA/cm² above the band gap of 1.90 eV, of which a film 500 nm thick on a mirror, with no reflection at its front, absorbs 5.7. With only the radiative loss of a perfect absorber with that gap, a film's efficiency would be 8.2%. That is as uncertain as the absorption near the edge.", "At photon energies where a polarisation has a negative ε₁ and an ε₂ under 0.05, it reflects light and hardly absorbs it, so its k counts as zero in the absorption, the onsets and the efficiency. That holds for a uniform film, and for these smeared lines, which have no far tails. Lines with tails could absorb much of that light, and so could a film of very fine grains, unless all three ε₁ are negative. Counting that k would raise the efficiency from 8.2 to 9.0%.", "The shift exceeds the gap that it corrects, so the strength of the absorption near the edge is uncertain. Where that absorption is strong, the index is uncertain too, even at long wavelengths. In a magnet one shift for all transitions is crude, and those within an ion's own shell, which colour many such crystals, are missing. Its magnetic order, with its orbitals, has less symmetry than the given structure, and so adds to any difference between polarisations. Domains, or warmth, would average that part out.", "HSE06 can hold up moments and open a false gap in a compound of a 4d or 5d metal that is really a metal, as many ruthenates and molybdates are.", "The remaining notes are on the crystal's structure and ground state.", "The magnetic order is undecided, since the lowest states are too close to rank with confidence.", "The gap depends on the order: in r²SCAN and on the same k-points, another state, with a net moment of 2.0 μB per formula unit, has a gap that is 0.13 eV narrower.", "In its magnetic order, a distortion strains the crystal by up to 0.3% and shifts atoms by up to 0.06 Å, which is averaged out in the structure that is given.", "Without a U, the gap in r²SCAN of a compound with moments on an open d shell can be several times too narrow."]}, "run_times": {"this_property": ["HSE06 single point with band energies (24 atoms, 24 k-points, bands at 6 k-points, spin-polarised): 88 s on 16 vCPUs (Intel Xeon).", "r²SCAN single point with independent-particle optics (24 atoms, 140 k-points, 200 bands, k·p interpolation between the k-points, spin-polarised): 63 s on 16 vCPUs (AMD EPYC).", "r²SCAN single point with independent-particle optics (24 atoms, 140 k-points, 1 k-point for the optics, 61 empty bands, spin-polarised): 2.0 min on 16 vCPUs (Intel Xeon).", "Together these used 72 vCPU-minutes."]}}